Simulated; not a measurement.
{"series": "The ions of Fe(CO)2X2, in the gas", "what_changes": "the ligand X", "about": "These values are gathered from the members' own records, and the series may have further members that aren't given here. A pair of members is compared in the methods that have both. The methods disagree on it if two put it in opposite orders, each by more than any stated margin, and it's otherwise too close to tell if one is within that margin. Signs are counted likewise. A percentage is null where the mean size is within the margin. Agreement between methods doesn't show that they're right.", "quantities": [{"quantity": "the vertical ionisation energy, in eV", "methods_and_checks": ["Single points in PySCF, in a triple-zeta basis with diffuse functions (quadruple zeta for CCSD(T)), on ωB97X-D3(BJ) structures, with a shared spin–orbit shift and, unless the value is vertical, zero-point energy. A member may never have been made. The check that follows covers only the members that are marked as within it. On 24 measured vertical ionisation energies of transition metals' compounds (d⁰ and d¹⁰ halides and oxides, metallocenes and two carbonyls), ωB97M-V is off by a mean of 0.22 eV (2.3%), which passes the limit of 5% that was set beforehand, as do its trends."], "members": [{"member": "FeH2(CO)2 (X = H)", "ωB97M-V": 8.97, "PBE0-D3(BJ)": 9.0, "r²SCAN-D4": 9.23, "B2GP-PLYP-D3(BJ)": 9.16, "CCSD(T)": 9.02}, {"member": "FeF2(CO)2 (X = F)", "ωB97M-V": 9.52, "PBE0-D3(BJ)": 9.38, "r²SCAN-D4": 9.24, "B2GP-PLYP-D3(BJ)": 9.41, "CCSD(T)": 9.23}, {"member": "FeCl2(CO)2 (X = Cl)", "ωB97M-V": 9.39, "PBE0-D3(BJ)": 9.17, "r²SCAN-D4": 8.97, "B2GP-PLYP-D3(BJ)": 9.23, "CCSD(T)": 9.08}, {"member": "FeBr2(CO)2 (X = Br)", "note": "ωB97M-V is 0.36 eV from CCSD(T) for this value, so the main value is unsure.", "ωB97M-V": 9.23, "PBE0-D3(BJ)": 8.95, "r²SCAN-D4": 8.74, "B2GP-PLYP-D3(BJ)": 8.99, "CCSD(T)": 8.87}, {"member": "FeI2(CO)2 (X = I)", "note": "The methods disagree on the spin of FeI2(CO)2: the triplet is lower in r²SCAN-D4, by up to 0.05 eV. The relaxed FeI2(CO)2 is taken as the quintet in every method. ωB97M-V is 0.46 eV from CCSD(T) for this value, so the main value is unsure.", "ωB97M-V": 8.91, "PBE0-D3(BJ)": 8.58, "r²SCAN-D4": 8.36, "B2GP-PLYP-D3(BJ)": 8.51, "CCSD(T)": 8.45}], "agreement": {"margin": 0.05, "all methods": {"on_each_member's_sign": {"agree": 5, "disagree": 0}, "on_each_pair's_order": {"agree": 7, "disagree": 2, "too_close_to_tell": 1}}, "PBE0-D3(BJ) against ωB97M-V": {"on_each_member's_sign": {"agree": 5, "disagree": 0}, "on_each_pair's_order": {"agree": 9, "disagree": 0, "too_close_to_tell": 1}, "mean_difference": -0.188, "mean_absolute_difference_as_percent_of_the_mean_size": 2.2, "mean_absolute_difference_in_changes_between_members_as_percent_of_their_mean_size": 52.4}, "r²SCAN-D4 against ωB97M-V": {"on_each_member's_sign": {"agree": 5, "disagree": 0}, "on_each_pair's_order": {"agree": 7, "disagree": 2, "too_close_to_tell": 1}, "mean_difference": -0.296, "mean_absolute_difference_as_percent_of_the_mean_size": 4.3, "mean_absolute_difference_in_changes_between_members_as_percent_of_their_mean_size": 111.6}, "B2GP-PLYP-D3(BJ) against ωB97M-V": {"on_each_member's_sign": {"agree": 5, "disagree": 0}, "on_each_pair's_order": {"agree": 9, "disagree": 1}, "mean_difference": -0.144, "mean_absolute_difference_as_percent_of_the_mean_size": 2.4, "mean_absolute_difference_in_changes_between_members_as_percent_of_their_mean_size": 79.9}, "CCSD(T) against ωB97M-V": {"on_each_member's_sign": {"agree": 5, "disagree": 0}, "on_each_pair's_order": {"agree": 9, "disagree": 1}, "mean_difference": -0.274, "mean_absolute_difference_as_percent_of_the_mean_size": 3.2, "mean_absolute_difference_in_changes_between_members_as_percent_of_their_mean_size": 66.5}}}, {"quantity": "the adiabatic ionisation energy, in eV", "methods_and_checks": ["Single points in PySCF, in a triple-zeta basis with diffuse functions (quadruple zeta for CCSD(T)), on ωB97X-D3(BJ) structures, with a shared spin–orbit shift and, unless the value is vertical, zero-point energy. A member may never have been made. Each ion has the lowest form that any start reached. Other isomers weren't searched for, and may lie lower. The check that follows covers only the members that are marked as within it. On 23 measured adiabatic ionisation energies of transition metals' compounds (small oxides, carbonyls, Cp compounds and three monofluorides), ωB97M-V is off by a mean of 0.22 eV (2.9%), which passes the limit of 5% that was set beforehand, as do its trends."], "members": [{"member": "FeH2(CO)2 (X = H)", "note": "FeH2(CO)2⁺ has 2 stretched or broken Fe–H bonds (3.48, 3.97 Å), 1 stretched or broken Fe–C bond (3.08 Å), 1 new Fe–O contact at a bonding distance (1.97 Å) and 2 new C–H contacts at a bonding distance (1.10 Å). So this value isn't comparable with an intact ion's.", "ωB97M-V": 6.57, "PBE0-D3(BJ)": 6.57, "r²SCAN-D4": 7.15, "B2GP-PLYP-D3(BJ)": 6.56, "CCSD(T)": 6.87}, {"member": "FeF2(CO)2 (X = F)", "note": "The methods disagree on the spin of FeF2(CO)2⁺: the quartet is lower in r²SCAN-D4, by up to 0.17 eV. The relaxed FeF2(CO)2⁺ is taken as the sextet in every method.", "ωB97M-V": 9.25, "PBE0-D3(BJ)": 9.12, "r²SCAN-D4": 9.01, "B2GP-PLYP-D3(BJ)": 9.17, "CCSD(T)": 8.98}, {"member": "FeCl2(CO)2 (X = Cl)", "note": "The methods disagree on the spin of FeCl2(CO)2⁺: the quartet is lower in r²SCAN-D4, by up to 0.03 eV. The relaxed FeCl2(CO)2⁺ is taken as the sextet in every method.", "ωB97M-V": 9.16, "PBE0-D3(BJ)": 8.97, "r²SCAN-D4": 8.8, "B2GP-PLYP-D3(BJ)": 9.01, "CCSD(T)": 8.89}, {"member": "FeBr2(CO)2 (X = Br)", "note": "The methods disagree on the spin of FeBr2(CO)2⁺: the quartet is lower in r²SCAN-D4, by up to 0.11 eV. The relaxed FeBr2(CO)2⁺ is taken as the sextet in every method.", "ωB97M-V": 9.0, "PBE0-D3(BJ)": 8.79, "r²SCAN-D4": 8.61, "B2GP-PLYP-D3(BJ)": 8.78, "CCSD(T)": 8.7}, {"member": "FeI2(CO)2 (X = I)", "note": "FeI2(CO)2⁺ has 1 new I–I contact at a bonding distance (3.16 Å). So this value isn't comparable with an intact ion's. The methods disagree on the spin of FeI2(CO)2: the triplet is lower in r²SCAN-D4, by up to 0.05 eV. The relaxed FeI2(CO)2 is taken as the quintet in every method. In r²SCAN-D4 and CCSD(T) the adiabatic ionisation energy is above the vertical one, by up to 0.25 eV in electronic energy, which a method's own lowest structures and states couldn't give. These are single points on ωB97X-D3(BJ)'s, so at least one of the two values is poor there. Its own record has more doubts.", "ωB97M-V": 8.62, "PBE0-D3(BJ)": 8.54, "r²SCAN-D4": 8.62, "B2GP-PLYP-D3(BJ)": 8.56, "CCSD(T)": 8.64}], "agreement": {"margin": 0.05, "all methods": {"on_each_member's_sign": {"agree": 5, "disagree": 0}, "on_each_pair's_order": {"agree": 9, "disagree": 0, "too_close_to_tell": 1}}, "PBE0-D3(BJ) against ωB97M-V": {"on_each_member's_sign": {"agree": 5, "disagree": 0}, "on_each_pair's_order": {"agree": 10, "disagree": 0}, "mean_difference": -0.122, "mean_absolute_difference_as_percent_of_the_mean_size": 1.4, "mean_absolute_difference_in_changes_between_members_as_percent_of_their_mean_size": 9.0}, "r²SCAN-D4 against ωB97M-V": {"on_each_member's_sign": {"agree": 5, "disagree": 0}, "on_each_pair's_order": {"agree": 9, "disagree": 0, "too_close_to_tell": 1}, "mean_difference": -0.082, "mean_absolute_difference_as_percent_of_the_mean_size": 3.7, "mean_absolute_difference_in_changes_between_members_as_percent_of_their_mean_size": 39.0}, "B2GP-PLYP-D3(BJ) against ωB97M-V": {"on_each_member's_sign": {"agree": 5, "disagree": 0}, "on_each_pair's_order": {"agree": 10, "disagree": 0}, "mean_difference": -0.104, "mean_absolute_difference_as_percent_of_the_mean_size": 1.2, "mean_absolute_difference_in_changes_between_members_as_percent_of_their_mean_size": 8.6}, "CCSD(T) against ωB97M-V": {"on_each_member's_sign": {"agree": 5, "disagree": 0}, "on_each_pair's_order": {"agree": 10, "disagree": 0}, "mean_difference": -0.104, "mean_absolute_difference_as_percent_of_the_mean_size": 2.7, "mean_absolute_difference_in_changes_between_members_as_percent_of_their_mean_size": 25.3}}}, {"quantity": "the adiabatic electron affinity, in eV", "methods_and_checks": ["Single points in PySCF, in a triple-zeta basis with diffuse functions (quadruple zeta for CCSD(T)), on ωB97X-D3(BJ) structures, with a shared spin–orbit shift and, unless the value is vertical, zero-point energy. A member may never have been made. Each ion has the lowest form that any start reached. Other isomers weren't searched for, and may lie lower. The check that follows covers only the members that are marked as within it. On 36 measured adiabatic electron affinities of transition metals' compounds (mostly oxides and carbonyls, with only two halides), ωB97M-V is off by a mean of 0.20 eV (9.8%), which passes the limit of 12% that was set beforehand, as do its trends."], "members": [{"member": "FeH2(CO)2 (X = H)", "note": "ωB97M-V is 0.36 eV from CCSD(T) for this value, so the main value is unsure. In ωB97M-V, FeH2(CO)2⁻ is a mixture of spins (⟨S²⟩ is 0.94, against 0.75 for a pure doublet), and no energy is corrected for that.", "ωB97M-V": 1.43, "PBE0-D3(BJ)": 1.6, "r²SCAN-D4": 2.14, "B2GP-PLYP-D3(BJ)": 1.58, "CCSD(T)": 1.8}, {"member": "FeF2(CO)2 (X = F)", "note": "The methods disagree on the spin of FeF2(CO)2⁻: the doublet is lower in r²SCAN-D4, by up to 0.08 eV. The relaxed FeF2(CO)2⁻ is taken as the quartet in every method. In ωB97M-V, FeF2(CO)2⁻ is a mixture of spins (⟨S²⟩ is 4.15, against 3.75 for a pure quartet), and no energy is corrected for that.", "ωB97M-V": 1.65, "PBE0-D3(BJ)": 2.03, "r²SCAN-D4": 2.51, "B2GP-PLYP-D3(BJ)": 1.6, "CCSD(T)": 1.81}, {"member": "FeCl2(CO)2 (X = Cl)", "note": "In the reference determinant of CCSD(T), FeCl2(CO)2⁻ is a mixture of spins (⟨S²⟩ is 4.16, against 3.75 for a pure quartet), which makes CCSD(T) and B2GP-PLYP-D3(BJ) less sure.", "ωB97M-V": 2.36, "PBE0-D3(BJ)": 2.6, "r²SCAN-D4": 3.01, "B2GP-PLYP-D3(BJ)": 2.61, "CCSD(T)": 2.5}, {"member": "FeBr2(CO)2 (X = Br)", "note": "In the reference determinant of CCSD(T), FeBr2(CO)2⁻ is a mixture of spins (⟨S²⟩ is 4.10, against 3.75 for a pure quartet), which makes CCSD(T) and B2GP-PLYP-D3(BJ) less sure.", "ωB97M-V": 2.55, "PBE0-D3(BJ)": 2.75, "r²SCAN-D4": 3.11, "B2GP-PLYP-D3(BJ)": 2.5, "CCSD(T)": 2.69}, {"member": "FeI2(CO)2 (X = I)", "note": "The methods disagree on the spin of FeI2(CO)2: the triplet is lower in r²SCAN-D4, by up to 0.05 eV. The relaxed FeI2(CO)2 is taken as the quintet in every method. In the reference determinant of B2GP-PLYP-D3(BJ), FeI2(CO)2⁻ is a mixture of spins (⟨S²⟩ is 4.25, against 3.75 for a pure quartet), which makes B2GP-PLYP-D3(BJ) less sure.", "ωB97M-V": 2.84, "PBE0-D3(BJ)": 2.96, "r²SCAN-D4": 3.24, "B2GP-PLYP-D3(BJ)": 2.82, "CCSD(T)": 2.93}], "agreement": {"margin": 0.05, "all methods": {"on_each_member's_sign": {"agree": 5, "disagree": 0}, "on_each_pair's_order": {"agree": 8, "disagree": 1, "too_close_to_tell": 1}}, "PBE0-D3(BJ) against ωB97M-V": {"on_each_member's_sign": {"agree": 5, "disagree": 0}, "on_each_pair's_order": {"agree": 10, "disagree": 0}, "mean_difference": 0.222, "mean_absolute_difference_as_percent_of_the_mean_size": 10.2, "mean_absolute_difference_in_changes_between_members_as_percent_of_their_mean_size": 15.9}, "r²SCAN-D4 against ωB97M-V": {"on_each_member's_sign": {"agree": 5, "disagree": 0}, "on_each_pair's_order": {"agree": 10, "disagree": 0}, "mean_difference": 0.636, "mean_absolute_difference_as_percent_of_the_mean_size": 29.4, "mean_absolute_difference_in_changes_between_members_as_percent_of_their_mean_size": 28.8}, "B2GP-PLYP-D3(BJ) against ωB97M-V": {"on_each_member's_sign": {"agree": 5, "disagree": 0}, "on_each_pair's_order": {"agree": 8, "disagree": 1, "too_close_to_tell": 1}, "mean_difference": 0.056, "mean_absolute_difference_as_percent_of_the_mean_size": 4.8, "mean_absolute_difference_in_changes_between_members_as_percent_of_their_mean_size": 21.5}, "CCSD(T) against ωB97M-V": {"on_each_member's_sign": {"agree": 5, "disagree": 0}, "on_each_pair's_order": {"agree": 9, "disagree": 0, "too_close_to_tell": 1}, "mean_difference": 0.18, "mean_absolute_difference_as_percent_of_the_mean_size": 8.3, "mean_absolute_difference_in_changes_between_members_as_percent_of_their_mean_size": 15.6}}}, {"quantity": "the peak of the total cross section for ionisation by electrons, in Å²", "methods_and_checks": ["The binary-encounter-Bethe (BEB) model, on PySCF's Hartree–Fock orbitals with its threshold moved to DFT's ionisation energy, or on G₀W₀'s levels from ωB97X-D3(BJ). Both have core potentials beyond Ne. On 1 measured peak cross section of a transition metal's compound, BEB on Hartree–Fock's levels is off by 0.30 Å² (2.0%), but that is too few to judge."], "members": [{"member": "FeH2(CO)2 (X = H)", "BEB on Hartree–Fock's levels": 9.04, "BEB on G₀W₀'s levels": 10.8}, {"member": "FeF2(CO)2 (X = F)", "BEB on Hartree–Fock's levels": 9.52, "BEB on G₀W₀'s levels": 11.7}, {"member": "FeCl2(CO)2 (X = Cl)", "BEB on Hartree–Fock's levels": 13.8, "BEB on G₀W₀'s levels": 15.8}, {"member": "FeBr2(CO)2 (X = Br)", "BEB on Hartree–Fock's levels": 15.4, "BEB on G₀W₀'s levels": 17.3}, {"member": "FeI2(CO)2 (X = I)", "note": "The methods disagree on the spin of FeI2(CO)2: the triplet is lower in r²SCAN-D4, by up to 0.05 eV. The relaxed FeI2(CO)2 is taken as the quintet in every method.", "BEB on Hartree–Fock's levels": 17.8, "BEB on G₀W₀'s levels": 19.8}], "agreement": {"BEB on G₀W₀'s levels against BEB on Hartree–Fock's levels": {"on_each_member's_sign": {"agree": 5, "disagree": 0}, "on_each_pair's_order": {"agree": 10, "disagree": 0}, "mean_difference": 1.97, "mean_absolute_difference_as_percent_of_the_mean_size": 15.0, "mean_absolute_difference_in_changes_between_members_as_percent_of_their_mean_size": 4.0}}}, {"quantity": "the mean static electronic polarisability, in Å³", "methods_and_checks": ["ωB97M-V without its VV10 term, in PySCF, with all electrons in x2c-TZVPPall and diffuse functions. The polarisability is the electronic part alone, from the dipole in small static fields. The check that follows covers only the members that are marked as within it. On 16 measured polarisabilities (of hydrides, halides, three metallocenes and OsO4), ωB97M-V is off by a mean of 0.31 Å³ (3.6%), which passes the limit of 6% that was set beforehand, as do its trends."], "members": [{"member": "FeH2(CO)2 (X = H)", "ωB97M-V": 9.56}, {"member": "FeF2(CO)2 (X = F)", "ωB97M-V": 7.91}, {"member": "FeCl2(CO)2 (X = Cl)", "ωB97M-V": 12.6}, {"member": "FeBr2(CO)2 (X = Br)", "ωB97M-V": 15.3}, {"member": "FeI2(CO)2 (X = I)", "note": "The methods disagree on the spin of FeI2(CO)2: the triplet is lower in r²SCAN-D4, by up to 0.05 eV. The relaxed FeI2(CO)2 is taken as the quintet in every method.", "ωB97M-V": 19.9}]}]}